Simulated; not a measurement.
{"formula": "Cd2SnSiP4", "space_group": "I-4", "property": "dielectric response", "method": {"name": "r²SCAN perturbation theory, at 0 K", "program": "dft", "known_error": "In our tests against measurements, in r²SCAN, electronic permittivities of main-group and closed-shell compounds were typically 4% too high (65 crystals), and static ones under 20 were 4% off (85, mostly measured at room temperature)."}, "notes": ["The indices and the reflectance, at normal incidence, hold well below the gap and above the vibrations, and the polarisability is by Clausius and Mossotti's relation. A single permittivity is a mean over directions, and the single index and the reflectance follow from the mean electronic permittivity. The principal indices are listed lowest first, and the birefringence is their spread.", "Tensors have x along a and y in the plane of a and b, and a Born tensor is that of the atom at its site's listed position, with a row for each direction of the field. An element's sites are numbered in the structure's order.", "The listed frequencies are harmonic, at Γ and transverse, with each degenerate set given once. Stability away from Γ wasn't calculated.", "The static permittivity is for a cell that keeps its shape, so it leaves out any part from a piezoelectric strain.", "The values leave out spin–orbit coupling.", "The remaining notes are on the crystal's structure and ground state.", "The gap in r²SCAN is typically 20 to 30% too narrow, by our tests."], "caution": "Some of these results are doubtful; see the notes after them.", "values": {"static_permittivity": 12.9, "electronic_permittivity": 10.1, "ionic_permittivity": 2.78, "refractive_index": 3.18, "principal_refractive_indices": [3.175, 3.175, 3.18], "birefringence": 0.005, "reflectance_below_the_gap": 0.272, "electronic_polarisability_Å3_per_formula_unit": 33.5, "static_permittivity_tensor": [[13.0, 0, 0], [0, 13.0, 0], [0, 0, 12.7]], "electronic_permittivity_tensor": [[10.1, 0, 0], [0, 10.1, 0], [0, 0, 10.1]], "born_charges_e": [{"site": "Cd1", "mean": 2.05, "tensor": [[2.1, 0.01, 0], [-0.01, 2.1, 0], [0, 0, 1.96]]}, {"site": "Cd2", "mean": 2.06, "tensor": [[2.31, -0.09, 0], [0.09, 2.31, 0], [0, 0, 1.58]]}, {"site": "Sn", "mean": 2.71, "tensor": [[2.61, -0.1, 0], [0.1, 2.61, 0], [0, 0, 2.91]]}, {"site": "Si", "mean": 2.31, "tensor": [[2.28, 0.46, 0], [-0.46, 2.28, 0], [0, 0, 2.38]]}, {"site": "P", "mean": -2.28, "tensor": [[-2.27, 0.14, 0.3], [0.28, -2.37, -0.35], [0.32, -0.17, -2.21]]}], "infrared_active_frequencies_cm-1": [64, 80, 90, 112, 197, 236, 279, 293, 330, 352, 451, 455], "permittivity_that_each_adds": [0.01, 0.01, 0.02, 0.12, 0.78, 0.37, 0.15, 0.22, 0.4, 0.0, 0.22, 0.47], "other_optical_frequencies_cm-1": [288, 304, 359], "highest_polar_longitudinal_frequency_cm-1": 472}, "structure": {"cell": {"a": 5.81, "c": 11.054}, "sites": [["Cd", "2a", 0, 0, 0], ["Cd", "2c", 0, 0.5, 0.25], ["Sn", "2b", 0, 0, 0.5], ["Si", "2d", 0, 0.5, 0.75], ["P", "8g", 0.2231, 0.2709, 0.6338]], "relaxed_in": "r²SCAN", "starting_structure": "a calculated one, made by putting other elements into a structure from the Materials Project or the Crystallography Open Database and relaxing it with the learned potential PET-OMat"}, "ground_state": {"method": "r²SCAN", "program": "dft", "energy_above_hull_meV_per_atom": 4, "magnetic_order": "none"}, "notes_on_the_results": {"notes": ["The k-mesh may be coarse for the vibrations. It wasn't refined further, since a small error in their forces would change the static permittivity by under 4%.", "Of the 2.78 that the ions add to the mean permittivity, 0.78 comes from the vibration at 197 cm⁻¹ (kinetic energy 39% P, 26% Si, 24% Cd and 11% Sn), 0.47 from that at 455 cm⁻¹ (58% Si and 42% P) and 0.40 from that at 330 cm⁻¹ (82% P and 14% Sn). The lowest vibration that adds 0.1 or more is at 112 cm⁻¹ (44% Sn, 40% Cd and 11% P), and adds 0.12. The polar vibrations' mean frequency, weighted by what each adds and taken over inverse squares, is 240 cm⁻¹. That leaves out those under 112 cm⁻¹, which together add only 0.04.", "The lowest optical vibration's kinetic energy is 78% Cd and 14% P, and the highest one's 58% Si and 42% P."]}, "run_times": {"this_property": ["r²SCAN DFPT Γ-point phonons, permittivity and Born charges with their ground state (8 atoms, 75 k-points, 7×7×7 k-mesh for the density and further k-points of its own for the field's response): 45 s on 16 vCPUs (AMD EPYC)."]}}